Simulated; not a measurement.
{"formula": "FrVTe2", "space_group": "C2/c", "property": "refractive index and optical absorption", "method": {"name": "r²SCAN+rVV10 by independent particles, moved to HSE06's gap, without excitons, local fields, phonons or spin–orbit coupling", "program": "dft", "known_error": "We have no test on magnets, and in our tests on 54 other crystals with direct gaps over 1.2 eV, it missed the refractive index measured below the gap by 3% on average."}, "notes": ["HSE06 can open a false gap in a magnetic chalcogenide, pnictide or intermetallic compound of V, Cr, Fe, Co or Ni that is really a metal, or make a real gap far too wide: in one of our tests three times the measured one.", "The onsets share the error of HSE06's gap. In our tests on 44 magnetic insulators of 3d metals, HSE06 missed the measured gap, mostly an edge of absorption, by 0.7 eV on average, and was usually too wide.", "Coordinates of k are in the reciprocal axes of the conventional cell.", "The remaining notes are on the crystal's structure and ground state.", "Nearly all the compounds of Fr from which the hull is built are copies of like elements' compounds, so a missing competing phase is likelier than usual.", "r²SCAN+rVV10 can choose the wrong magnetic order, or give one to a crystal that really has none."], "caution": "Some of these results are doubtful; see the notes after them.", "structure": {"cell": {"a": 8.114, "b": 13.666, "c": 6.408, "beta": 113.88}, "sites": [["Fr", "4e", 0, 0.1413, 0.25], ["V", "4e", 0, 0.4955, 0.25], ["Te", "8f", 0.1905, 0.3887, 0.0937]], "relaxed_in": "r²SCAN+rVV10", "starting_structure": "a guess, made by putting other elements into another crystal's structure, with its cell estimated from like compounds, by learned potentials and a fit to DFT's volumes"}, "values": {"refractive_index_at_long_wavelengths": 2.81, "electronic_permittivity": 7.87, "refractive_index_at_589_nm": 2.17, "refractive_index_at_589_nm_by_polarisation": {"nearly perpendicular to the ab plane": 1.89, "at 9° from a": 2.29, "along b": 2.43}, "birefringence_at_long_wavelengths": 0.834, "birefringence_at_589_nm": 0.549, "abbe_number": null, "onset_of_direct_absorption_at_1_per_μm_eV": 0.8, "onset_above_band_gap_eV": 0.17, "onset_of_direct_absorption_at_10_per_μm_eV": 1.11, "direct_absorption_at_589_nm_per_μm": 11, "efficiency_of_an_ideal_solar_cell_0.5_μm_thick_by_direct_absorption_percent": 17.8}, "ground_state": {"method": "r²SCAN+rVV10", "program": "dft", "energy_above_hull_meV_per_atom": 47, "magnetic_order": "ferromagnetic", "kind_of_order_is_decided_in_this_method": false}, "notes_on_the_results": {"notes": ["Every transition is moved up by 0.62 eV, which makes the least direct gap 0.80 eV, as in HSE06. The band gap in HSE06 is 0.63 eV, and without phonons nothing is absorbed between the two.", "The transition across r²SCAN+rVV10's least direct gap, at a point near k = (0.21, 0.01, −0.52), is weak: its Kane energy 2|p|²/m is 0.15 eV, as a mean over polarisations. The first transition at that point whose mean Kane energy is 1 eV or more lies 2.80 eV higher.", "Some polarisation reaches 1 per μm at 0.80 eV, and at 0.97 eV all of them do, a spread of 0.16 eV. The first polarisation lies at 13° from a and the last at 41° from c, 86° apart.", "Up to 8 eV, the mean ε₂, smoothed by 0.1 eV, has 5 peaks, of which the lowest in energy and the most prominent are 5.1 at 1.0 eV, 4.2 at 1.8 eV, 5.5 at 3.6 eV and 4.9 at 7.4 eV.", "Light of 589 nm lies above the direct gap, so the index there is the real part of a complex one, which we haven't tested and which can change fast with the wavelength. The mean index rises by 0.2159 from 656 to 486 nm, for an Abbe number of 5.4, which doesn't count, since the crystal absorbs at or near those wavelengths.", "Sunlight (AM1.5G) offers 61.3 mA/cm² above the band gap of 0.63 eV, of which a film 500 nm thick on a mirror, with no reflection at its front, absorbs 54.1 by direct transitions. With only the radiative loss of a perfect absorber with that gap, a film's efficiency would be 17.8%. That is as uncertain as the absorption near the edge.", "The shift exceeds the gap that it corrects, so the strength of the absorption near the edge is uncertain. Where that absorption is strong, the index is uncertain too, even at long wavelengths. In a magnet one shift for all transitions is crude, and those within an ion's own shell, which colour many such crystals, are missing. If p, d or f levels of Te form a band edge, spin–orbit coupling mixes them, which can brighten a weak or forbidden transition, though not one that parity forbids, and can shrink the spread between polarisations.", "The remaining notes are on the crystal's structure and ground state.", "The magnetic order is undecided, since the lowest states are too close to rank with confidence.", "The gap depends on the order: in r²SCAN+rVV10 and on the same k-points, another state, with opposed spins and no net moment, has a gap of 0.26 eV.", "Calculated moments can open a gap as narrow as this crystal's in one that is really a metal, as r²SCAN's do in TaSe₂, though a real gap may also be wider."]}, "run_times": {"this_property": ["HSE06 single point with band energies, 6 runs (8 atoms, 24 k-points, spin-polarised): from 38 s (bands at 7 k-points) to 51 s (bands at 15 k-points) on 32 vCPUs (Intel Xeon), summing to 4.5 min.", "PBEsol+U single point, 4 runs (8 atoms, 12 k-points, spin-polarised): 20 s to 2.5 min each on 4 vCPUs (Intel Xeon), summing to 4.0 min.", "PBEsol+U search for the lowest filling of the orbitals (8 atoms, 12 k-points, spin-polarised, light settings): 72 s on 4 vCPUs (Intel Xeon).", "r²SCAN+rVV10 single point with independent-particle optics, 2 runs (8 atoms, 288 k-points, spin-polarised): 66 s (1 k-point for the optics, 22 empty bands) and 23 min (65 empty bands, k·p interpolation between the k-points) on 16 vCPUs (AMD EPYC).", "Together these used 9.1 vCPU-hours."]}}